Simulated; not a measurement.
{"formula": "Sc4RhPt5", "space_group": "C2/m", "property": "relaxed structure and formation energy", "method": {"name": "r²SCAN", "program": "our DFT code", "known_error": "On alloys and other crystals with few anions or none in our tests, it missed measured formation enthalpies by 0.05 eV per atom and volumes by 1.5% on average. Its competing phases and elements may have used any of our builds. Put on one zero, their energies agreed within 0.13 meV per atom in nine of ten, but about one magnetic run in fifty ended in another state."}, "notes": ["A learned potential took the relaxation's first steps, and DFT finished it. No distortion of lower symmetry was looked for, except any that an order of spins or orbitals brings, so the crystal may be unstable against one.", "The values with spin–orbit coupling rest on a further run, with no atom moved. All the others leave it out. In our tests on six compounds, our DFT code and VASP differed by 0.01 eV per atom on average in the coupling's effect on the formation energy.", "The hull is built from a list of measured and predicted phases of these elements, in the same method. Most of those were relaxed by a learned potential and then loosely by DFT, which in a few left the potential's cell as it was.", "In our tests the cohesive energies of 22 transition metals missed by 0.4 eV per atom on average, and a compound carries its elements' errors in proportion.", "The states at the Fermi level are averaged over about 0.1 eV.", "A label such as Sc1 counts that element's sites, in the structure's order.", "The formation energy is relative to hcp Sc (ferromagnetic in r²SCAN, unlike the real metal; the moments lower that metal by about 40 meV per Sc atom), fcc Rh and fcc Pt.", "Our list of phases has no other structure of this formula, so none was compared."], "structure": {"cell": {"a": 14.648, "b": 4.271, "c": 5.628, "beta": 108.78}, "sites": [["Sc", "4i", 0.1947, 0, 0.1165], ["Sc", "4i", 0.4156, 0, 0.6682], ["Rh", "2a", 0, 0, 0], ["Pt", "2c", 0, 0, 0.5], ["Pt", "4i", 0.2039, 0, 0.6129], ["Pt", "4i", 0.3888, 0, 0.1563]], "relaxed_in": "r²SCAN", "before_relaxation": {"source": "a calculated one from the Alexandria database", "space_group": "C2/m", "cell": {"a": 14.726, "b": 4.308, "c": 5.659, "beta": 108.91}, "sites": [["Sc", "4i", 0.1949, 0, 0.1163], ["Sc", "4i", 0.415, 0, 0.6678], ["Rh", "2a", 0, 0, 0], ["Pt", "2c", 0, 0, 0.5], ["Pt", "4i", 0.2043, 0, 0.6137], ["Pt", "4i", 0.3889, 0, 0.156]]}}, "values": {"formation_energy_eV_per_atom": -1.185, "energy_above_hull_meV_per_atom": 25, "cohesive_energy_eV_per_atom": 6.18, "band_gap_eV": 0.0, "states_at_fermi_level_per_eV_per_atom": 0.38, "unenhanced_sommerfeld_coefficient_mJ_per_K2_per_mol_of_atoms": 0.89, "density_g_per_cm3": 12.54, "volume_Å3_per_atom": 16.67, "magnetic_order": "none", "formation_energy_with_spin_orbit_eV_per_atom": -1.158, "band_gap_with_spin_orbit_eV": 0.0, "states_at_fermi_level_with_spin_orbit_per_eV_per_atom": 0.37, "dimensions_of_bonding": 3, "is_polar": false, "nearest_neighbours_Å": {"Sc–Pt": 2.68, "Sc–Rh": 2.71}, "neighbours": {"Sc1": "7 Pt at 2.68 to 2.88 Å, 1 Rh at 2.71 Å and 4 Sc (2 at 3.15 and 2 at 3.20 Å) [cuboctahedron]", "Sc2": "8 Pt at 2.71 to 3.01 Å, 2 Rh at 2.84 Å and 2 Sc at 3.15 Å", "Rh": "6 Sc (2 at 2.71 and 4 at 2.84 Å) and 6 Pt (2 at 2.81 and 4 at 2.99 Å) [cuboctahedron]", "Pt1": "4 Sc at 2.78 Å, 2 Rh at 2.81 Å and 6 Pt (2 at 2.85 and 4 at 2.99 Å) [cuboctahedron]", "Pt2": "7 Sc at 2.75 to 3.01 Å and 5 Pt (1 at 2.85, 2 at 3.02 and 2 at 3.04 Å)", "Pt3": "6 Sc at 2.68 to 2.90 Å, 2 Rh at 2.99 Å and 4 Pt (2 at 2.99 and 2 at 3.04 Å)"}, "lowest_mixture_of_other_formulas": [{"formula": "ScPt2", "space_group": "I4_1/amd", "share_of_atoms": 0.6, "formation_energy_eV_per_atom": -1.218, "structure_is_from": "Alexandria"}, {"formula": "ScPt", "space_group": "Cmcm", "share_of_atoms": 0.2, "formation_energy_eV_per_atom": -1.32, "structure_is_from": "OQMD"}, {"formula": "ScRh", "space_group": "Pm-3m", "share_of_atoms": 0.2, "formation_energy_eV_per_atom": -1.075, "structure_is_from": "the Materials Project"}], "energy_above_that_mixture_meV_per_atom": 25}, "notes_on_the_results": {"notes": ["The ScPt in the mixture lies 15 meV per atom below a measured form, which is in space group Pm-3m (COD 1523662).", "No lower state came from starting with parallel spins."]}, "run_times": {"relaxation_and_ground_state": ["The learned potential PET-MAD, first guess at the structure, which DFT may not use (10 atoms): 12 s on 4 vCPUs (AMD EPYC).", "Our DFT code, r²SCAN single point, 2 runs (10 atoms): 10 s (72 k-points, spin-polarised) and 15 s (200 k-points, light settings) on 4 vCPUs (AMD EPYC).", "Our DFT code, r²SCAN single point, 3 runs (10 atoms): from 10 s (200 k-points, spin-polarised, light settings) to 12 s (576 k-points) on 16 vCPUs (AMD EPYC), summing to 33 s.", "Our DFT code, r²SCAN relaxation, 2 runs (10 atoms, 5 steps): 14 s (243 k-points) and 24 s (576 k-points) on 16 vCPUs (AMD EPYC).", "Our DFT code, r²SCAN single point with band energies (10 atoms, 315 k-points, bands at 372 k-points): 16 s on 16 vCPUs (AMD EPYC).", "Our DFT code, r²SCAN single point with density of states (10 atoms, 135 k-points, 1,080-point k-mesh for the density of states): 9 s on 16 vCPUs (AMD EPYC).", "Our DFT code, r²SCAN+SOC single point with density of states (10 atoms, 135 k-points, 1,080-point k-mesh for the density of states): 50 s on 16 vCPUs (AMD EPYC).", "Together these used 41 vCPU-minutes."]}}